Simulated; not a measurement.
{"formula": "SrPb4Se5", "space_group": "Immm", "property": "effective masses", "method": {"name": "r²SCAN+rVV10 without spin–orbit coupling or phonons, as the bare bands' conductivity masses, averaged over each edge's carriers at 300 K", "program": "The DFT code and BoltzTraP2 26.3.1", "known_error": "In our tests on two lead chalcogenides, of whose gaps spin–orbit coupling takes much, masses without it were about four times the measured ones or more."}, "notes": ["A carrier's mass is the harmonic mean over directions.", "The distance to the next band is the least at one k-point, among the states within 0.1 eV of the edge.", "Coordinates of k are in the reciprocal axes of the conventional cell.", "The remaining notes are on the crystal's structure and ground state.", "Without spin–orbit coupling, the gap in r²SCAN+rVV10 of a compound of Pb, Bi or Po can be far wider than the real one, as it is in PbTe and Bi₂Te₃.", "With spin–orbit coupling a gap in r²SCAN+rVV10 is usually too narrow, so it needn't be nearer the real one than the gap without."], "caution": "Some of these results are doubtful; see the notes after them.", "values": {"electron_mass_mₑ": 0.35, "electron_masses_by_direction_mₑ": {"along a": 0.25, "along b": 0.27, "along c": 1.1}, "electron_density_of_states_mass_mₑ": 1.2, "effective_density_of_conduction_states_at_300_K_per_cm3": 3.1e+19, "conduction_bottom_at": "near k = (0, 0.46, 0)", "distance_to_the_next_conduction_band_eV": 0.14, "hole_mass_mₑ": 0.25, "hole_masses_by_direction_mₑ": {"along b": 0.18, "along a": 0.24, "along c": 0.43}, "hole_density_of_states_mass_mₑ": 0.38, "effective_density_of_valence_states_at_300_K_per_cm3": 6e+18, "valence_top_at": "near k = (0, 0.46, 0)", "distance_to_the_next_valence_band_eV": 0.37}, "structure": {"cell": {"a": 4.364, "b": 6.16, "c": 21.807}, "sites": [["Sr", "2a", 0, 0, 0], ["Pb", "4i", 0, 0, 0.2006], ["Pb", "4i", 0, 0, 0.3996], ["Se", "2d", 0.5, 0, 0.5], ["Se", "4j", 0.5, 0, 0.1008], ["Se", "4j", 0.5, 0, 0.3005]], "relaxed_in": "r²SCAN+rVV10", "starting_structure": "a calculated one from the Alexandria database"}, "ground_state": {"method": "r²SCAN+rVV10", "program": "dft", "energy_above_hull_meV_per_atom": 6, "magnetic_order": "none"}, "notes_on_the_results": {"notes": ["Spin–orbit coupling, which is left out, takes much of HSE06's gap, so the real masses may be far from these, and even several times lighter."]}, "run_times": {"this_property": ["r²SCAN+rVV10 single point with band energies, 6 runs (10 atoms, 36 k-points): from 6 s (bands at 190 k-points) to 17 s (bands at 320 k-points) on 16 vCPUs, summing to 75 s.", "BoltzTraP2, band interpolation and Boltzmann transport (10 atoms, 4 bands, 720 irreducible k-points): 25 s on 4 vCPUs (AMD EPYC).", "Together these used 22 vCPU-minutes."]}}